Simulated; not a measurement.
{"formula": "RbK3H4", "space_group": "I4/mmm", "property": "band gap", "method": {"name": "HSE06, without phonons or spin–orbit coupling, but for the values that name the coupling", "program": "dft", "known_error": "In our tests on crystals other than halides to which it gave 4 to 6 eV, HSE06 missed 14 measured band gaps by 0.4 eV on average, nearly always too narrow, and 28 edges of absorption by as much, either way."}, "notes": ["Coordinates of k are in the reciprocal axes of the conventional cell."], "structure": {"cell": {"a": 5.759, "c": 11.485}, "sites": [["Rb", "2a", 0, 0, 0], ["K", "2b", 0, 0, 0.5], ["K", "4d", 0, 0.5, 0.25], ["H", "4c", 0, 0.5, 0], ["H", "4e", 0, 0, 0.2582]], "relaxed_in": "r²SCAN", "starting_structure": "a calculated one from the Alexandria database"}, "values": {"band_gap_eV": 4.14, "gap_type": "direct", "valence_top_at": "zone-boundary point k = (0.5, 0.5, 0)", "conduction_bottom_at": "zone-boundary point k = (0.5, 0.5, 0)", "least_direct_gap_eV": 4.14, "band_gap_with_spin_orbit_eV": 4.14}, "ground_state": {"method": "r²SCAN", "program": "dft", "energy_above_hull_meV_per_atom": 6, "band_gap_eV": 3.53, "magnetic_order": "none"}, "notes_on_the_results": {"notes": ["Spin–orbit coupling doesn't change the gap in r²SCAN on this structure, and so is taken not to change HSE06's."]}, "run_times": {"this_property": ["HSE06 single point with band energies (8 atoms, 32 k-points, bands at 2 k-points): 9 s on 16 vCPUs (AMD EPYC).", "r²SCAN+SOC single point with band energies (8 atoms, 75 k-points, with a search for the band edges over many further k-points): 7 s on 16 vCPUs (AMD EPYC).", "Together these used 4.3 vCPU-minutes.", "Of these, the runs added for a study of the band edges with spin–orbit coupling (methods run: r²SCAN+SOC) used 1.9 vCPU-minutes.", "A calculation may also rest on runs that weren't added for it."]}}